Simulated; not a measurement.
{"formula": "Rb2SrThSe4", "space_group": "P2/m", "property": "band gap", "method": {"name": "HSE06, without phonons or spin–orbit coupling, but for the values that name the coupling", "program": "dft", "known_error": "In our tests on 150 semiconductors to which it gave 1 to 4 eV, HSE06 missed the measured gap by 0.3 eV on average, and was up to about 1 eV too narrow in ionic ones."}, "notes": ["The change that spin–orbit coupling makes to the gap is from HSE06 made self-consistent with it.", "In our tests on 16 gaps under 4 eV, HSE06 with the coupling was 0.2 eV narrower than measured on average, and it can be 1 eV narrower in an ionic crystal."], "values": {"band_gap_eV": 2.75, "gap_type": "direct", "valence_top_at": "Γ", "conduction_bottom_at": "Γ", "least_direct_gap_eV": 2.75, "band_gap_with_spin_orbit_eV": 2.67, "least_direct_gap_with_spin_orbit_eV": 2.67}, "structure": {"cell": {"a": 7.667, "b": 4.425, "c": 8.277, "beta": 107.81}, "sites": [["Rb", "1a", 0, 0, 0], ["Rb", "1e", 0.5, 0.5, 0], ["Sr", "1f", 0, 0.5, 0.5], ["Th", "1g", 0.5, 0, 0.5], ["Se", "2m", 0.2554, 0, 0.7049], ["Se", "2n", 0.2809, 0.5, 0.2969]], "relaxed_in": "r²SCAN+rVV10", "starting_structure": "a calculated one from the Alexandria database"}, "ground_state": {"method": "r²SCAN+rVV10", "program": "dft", "energy_above_hull_meV_per_atom": 1, "band_gap_eV": 2.35, "band_gap_with_spin_orbit_eV": 2.27, "magnetic_order": "none"}, "run_times": {"this_property": ["HSE06 single point with band energies (8 atoms, 45 k-points, bands at 8 k-points): 35 s on 16 vCPUs (Intel Xeon).", "HSE06 single point (8 atoms, 18 k-points): 12 s on 16 vCPUs (Intel Xeon).", "HSE06+SOC single point (8 atoms, 18 k-points): 36 s on 16 vCPUs (Intel Xeon).", "Together these used 22 vCPU-minutes."]}}